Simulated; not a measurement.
{"formula": "Pb2CrF6", "space_group": "P-1", "property": "refractive index and optical absorption", "method": {"name": "r²SCAN+U by independent particles, moved to HSE06's gap, without excitons, local fields, phonons or spin–orbit coupling", "program": "dft", "known_error": "We have no test on magnets, and in our tests on 54 other crystals with direct gaps over 1.2 eV, it missed the refractive index measured below the gap by 3% on average."}, "notes": ["In a magnet one shift for all transitions is crude, and those within an ion's own shell, which colour many such crystals, are missing. If p, d or f levels of Pb form a band edge, spin–orbit coupling mixes them, which can brighten a weak or forbidden transition, though not one that parity forbids, and can shrink the spread between polarisations.", "Spin–orbit coupling, which is left out, narrows the band gap by an estimated 0.32 eV, and may move the onsets by as much.", "The onsets share the error of HSE06's gap. In our tests on 44 magnetic insulators of 3d metals, HSE06 missed the measured gap, mostly an edge of absorption, by 0.7 eV on average, and was usually too wide.", "The remaining notes are on the crystal's structure and ground state.", "In our tests on five chlorides and bromides, the gap in r²SCAN with a U was up to 1.5 eV too narrow. We have tested no fluoride, whose gap may be several eV too narrow.", "With spin–orbit coupling a gap in r²SCAN+U is usually too narrow, so it needn't be nearer the real one than the gap without.", "r²SCAN+U can choose the wrong magnetic order, or give one to a crystal that really has none."], "values": {"refractive_index_at_long_wavelengths": 1.79, "electronic_permittivity": 3.19, "refractive_index_at_589_nm": 1.82, "refractive_index_at_589_nm_by_polarisation": {"at 40° from a": 1.81, "at 38° from c": 1.82, "at 51° from b": 1.82}, "birefringence_at_long_wavelengths": 0.014, "birefringence_at_589_nm": 0.016, "abbe_number": 38, "onset_of_direct_absorption_at_1_per_μm_eV": 3.91, "onset_above_band_gap_eV": 0.16, "onset_of_direct_absorption_at_10_per_μm_eV": 6.55, "direct_absorption_at_589_nm_per_μm": 0, "efficiency_of_an_ideal_solar_cell_0.5_μm_thick_by_direct_absorption_percent": 0.1}, "structure": {"cell": {"a": 4.022, "b": 5.876, "c": 6.197, "alpha": 116.44, "beta": 91.97, "gamma": 90.02}, "sites": [["Pb", "2i", 0.2633, 0.3339, 0.6615], ["Cr", "1a", 0, 0, 0], ["F", "2i", 0.2149, 0.3369, 0.0975], ["F", "2i", 0.2255, 0.9383, 0.2601], ["F", "2i", 0.2458, 0.7, 0.5861]], "relaxed_in": "r²SCAN+U (U = 1 eV on Cr)", "starting_structure": "a calculated one from the Alexandria database"}, "ground_state": {"method": "r²SCAN+U", "program": "dft", "energy_above_hull_meV_per_atom": 55, "magnetic_order": "antiferromagnetic"}, "notes_on_the_results": {"notes": ["Every transition is moved up by 1.14 eV, which makes the least direct gap 3.79 eV, as in HSE06. The band gap in HSE06 is 3.76 eV, and without phonons nothing is absorbed between the two.", "The transition across r²SCAN+U's least direct gap is forbidden or nearly so: its Kane energy 2|p|²/m is under 0.01 eV. No transition at that point up to 3.0 eV higher has a mean Kane energy of 1 eV.", "Some polarisation reaches 1 per μm at 3.87 eV, and at 4.60 eV all of them do, a spread of 0.74 eV. The first polarisation lies at 42° from c and the last at 35° from a, 55° apart. In between, the strongest absorption falls back to 1.3 per μm, at 4.30 eV.", "Up to 11 eV, the mean ε₂, smoothed by 0.1 eV, has peaks of 0.46 at 4.9 eV, 4.5 at 7.7 eV and 5.6 at 9.8 eV."]}, "run_times": {"this_property": ["HSE06 single point with band energies (18 atoms, 36 k-points, bands at 8 k-points, spin-polarised): 82 s on 16 vCPUs (Intel Xeon).", "r²SCAN+U single point with independent-particle optics (18 atoms, 150 k-points, 150 bands, k·p interpolation between the k-points, spin-polarised): 1.8 min on 16 vCPUs (Intel Xeon).", "r²SCAN+U single point with independent-particle optics (18 atoms, 150 k-points, 1 k-point for the optics, 39 empty bands, spin-polarised): 51 s on 16 vCPUs (Intel Xeon).", "Together these used 64 vCPU-minutes."]}}